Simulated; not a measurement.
{"formula": "La2Mg2Sb3", "space_group": "C2/m", "property": "magnetic ground state among collinear orders", "method": {"name": "r²SCAN+rVV10", "program": "dft", "known_error": "On metals with no moment on V to Ni or in an f shell in our tests, it told rightly whether a magnet has a net moment or is an antiferromagnet in 4 of 7, gave moments to 7 of 18 that have no magnetic order, and made weak magnets' moments several times too large. Its competing phases and elements may have used any of our builds. Put on one zero, their energies agreed within 0.13 meV per atom in nine of ten, but about one magnetic run in fifty ended in another state."}, "notes": ["The moments are spins alone, and a site's is that within a sphere whose radius is about 0.4 of its atom's shortest bond.", "A label such as La1 counts that element's sites, in the structure's order.", "The values with spin–orbit coupling rest on a further run, with no atom moved and the spins started along c. All the others leave it out."], "caution": "Some of these results are doubtful; see the notes after them.", "structure": {"cell": {"a": 16.609, "b": 4.523, "c": 13.262, "beta": 123.69}, "sites": [["La", "4i", 0.0954, 0, 0.4568], ["La", "4i", 0.2339, 0, 0.8388], ["Mg", "4i", 0.0942, 0, 0.1697], ["Mg", "4i", 0.4566, 0, 0.1829], ["Sb", "4i", 0.1147, 0, 0.9701], ["Sb", "4i", 0.334, 0, 0.6737], ["Sb", "4i", 0.4052, 0, 0.3513]], "relaxed_in": "r²SCAN+rVV10", "starting_structure": "a calculated one from the Alexandria database"}, "values": {"magnetic_order": "ferromagnetic", "kind_of_order_is_decided_in_this_method": false, "net_moment_μB_per_formula_unit": 0.34, "magnetisation_T": 0.019, "site_moments_μB": {"La1": 0.08, "La2": 0.04}, "spin_polarisation_at_fermi_level_percent": -2, "with_spin_orbit": {"net_spin_moment_μB_per_formula_unit": 0.16}, "without_it_on_the_same_k_points": {"net_spin_moment_μB_per_formula_unit": 0.15}, "list_of_orders": [{"order": "parallel spins", "energy_meV_per_magnetic_atom": 0}, {"order": "no moments", "energy_meV_per_magnetic_atom": 0.9}]}, "ground_state": {"method": "r²SCAN+rVV10", "program": "dft", "energy_above_hull_meV_per_atom": 50}, "notes_on_the_results": {"notes": ["By their coarse meshes of k-points, the list's energies can be several meV off.", "The polarisation is averaged over about 0.1 eV, and is negative since it favours the minority spin.", "The magnetic order is undecided, since the lowest states are too close to rank with confidence. One of them has no moments, and the values are for another. DFT often gives a metal weak moments that the real one lacks, so this one's may not be real.", "This is the lowest state found from seven collinear starts. The list's distances and energies, per La, are from rougher runs with fewer k-points, on the structure relaxed from parallel spins. With the full k-points, and relaxed only where that promised a gain, the best other state lies 0.6 meV per La higher.", "Its states at the Fermi level have no value with spin–orbit coupling, since the ground state and the further runs with it and without it don't all have the same net moment, which may or may not be the coupling's doing."]}}